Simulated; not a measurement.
{"formula": "C24H34N4NiS4", "space_group": "P-1", "property": "effective masses", "method": {"name": "r²SCAN+rVV10 without spin–orbit coupling or phonons, as the bare bands' conductivity masses, averaged over each edge's carriers at 300 K", "program": "The DFT code and BoltzTraP2 26.3.1"}, "notes": ["A carrier's mass is the harmonic mean over directions.", "The distance to the next band is the least at one k-point, among the states within 0.1 eV of the edge.", "A density-of-states mass gives the effective density of states at 300 K, and can lie under the conductivity mass where a band isn't parabolic.", "Values are capped at 50 mₑ. A heavier mass is only rough, and the interpolation's noise can make it far too light.", "Coordinates of k are in the reciprocal axes of the conventional cell."], "caution": "Some of these results are doubtful; see the notes after them.", "structure": {"cell": {"a": 6.554, "b": 10.244, "c": 10.429, "alpha": 77.07, "beta": 73.59, "gamma": 78.03}, "sites": [["N", "2i", 0.3394, 0.0861, 0.2259], ["N", "2i", 0.4619, 0.7855, 0.489], ["H", "2i", -0.0138, 0.5572, 0.2385], ["H", "2i", 0.092, 0.3127, 0.2292], ["H", "2i", 0.1236, 0.8175, 0.5601], ["H", "2i", 0.1617, -0.0034, 0.4118], ["H", "2i", 0.2081, 0.2921, 0.5554], ["H", "2i", 0.2257, 0.6838, 0.4643], ["H", "2i", 0.2653, 0.7033, 0.1905], ["H", "2i", 0.2577, 0.6624, 0.6319], ["H", "2i", 0.2432, 0.6407, 0.8783], ["H", "2i", 0.3736, 0.3982, 0.4286], ["H", "2i", 0.369, 0.3853, 0.6023], ["H", "2i", 0.3573, 0.1052, 0.6814], ["H", "2i", 0.3631, 0.8683, 0.7845], ["H", "2i", 0.378, 0.0727, 0.4196], ["H", "2i", 0.3482, 0.3961, 0.8688], ["H", "2i", 0.4427, 0.8254, 0.284], ["H", "2i", 0.4303, 0.8375, 0.9412], ["Ni", "1a", 0, 0, 0], ["C", "2i", 0.1553, 0.5139, 0.2141], ["C", "2i", 0.2146, 0.3762, 0.2089], ["C", "2i", 0.2185, 0.064, 0.153], ["C", "2i", 0.2563, 0.735, 0.5381], ["C", "2i", 0.3121, 0.5959, 0.1874], ["C", "2i", 0.3285, 0.0108, 0.3642], ["C", "2i", 0.363, 0.3287, 0.5252], ["C", "2i", 0.4308, 0.3198, 0.1773], ["C", "2i", 0.4122, 0.5973, 0.8503], ["C", "2i", 0.4769, 0.8747, 0.358], ["C", "2i", 0.4711, 0.4602, 0.8451], ["C", "2i", 0.4947, 0.8273, 0.8342], ["S", "2i", 0.0313, 0.9555, 0.2102], ["S", "2i", 0.227, 0.1352, 0.9868]], "relaxed_in": "r²SCAN+rVV10", "starting_structure": "a measured one from the Crystallography Open Database"}, "values": {"electron_mass_mₑ": "over 50", "electron_masses_by_direction_mₑ": {"at 22° from [110]": 23, "at 3° from [1−10]": "over 50", "normal to the ab plane": "over 50"}, "electron_density_of_states_mass_mₑ": 14, "effective_density_of_conduction_states_at_300_K_per_cm3": 1.3e+21, "conduction_bottom_at": "zone-boundary point k = (0, 0, 0.5)", "distance_to_the_next_conduction_band_eV": 0.37, "hole_mass_mₑ": 33, "hole_masses_by_direction_mₑ": {"along a": 11, "at 13° from b": "over 50", "at 4° from the normal to the ab plane": "over 50"}, "hole_density_of_states_mass_mₑ": 13, "effective_density_of_valence_states_at_300_K_per_cm3": 1.2e+21, "valence_top_at": "zone-boundary point k = (0.5, 0.5, 0.5)", "distance_to_the_next_valence_band_eV": 0.1}, "ground_state": {"method": "r²SCAN+rVV10", "program": "dft", "energy_above_hull_meV_per_atom": 161, "magnetic_order": "none"}, "notes_on_the_results": {"notes": ["Electrons, whose edge lies at the zone-boundary point k = (0, 0, 0.5): 22.9 mₑ at 22° from [110], 110 at 3° from [1−10] and 370 normal to the ab plane, with a harmonic mean of 54. Their density-of-states mass, with all bands and valleys, is 14.0 mₑ. At the edge's own wavevector, the next band lies 0.43 eV higher. Among the states within 0.1 eV of the edge, that vertical distance falls to about 0.37 eV.", "Holes, whose edge lies at the zone-boundary point k = (0.5, 0.5, 0.5): 11.2 mₑ along a, 640 at 13° from b and 2700 at 4° from the normal to the ab plane, with a harmonic mean of 32.8. Their density-of-states mass, with all bands and valleys, is 12.8 mₑ. At the edge's own wavevector, the next band lies 0.18 eV lower. Among the states within 0.1 eV of the edge, that vertical distance falls to about 0.10 eV.", "HSE06 puts the conduction bottom at Γ, so the electrons' masses may differ from these.", "The gap of these bands, 1.84 eV, is well under HSE06's with spin–orbit coupling, 3.59, so their edges may be other states than the real ones, or have other shapes.", "The remaining notes are on the crystal's structure and ground state.", "Its volume ends 7% smaller and its cell's c ends 6% shorter than in the measured structure from which it began. The calculation leaves out thermal and zero-point expansion.", "In our tests on crystals of molecules, so narrow a gap in r²SCAN+rVV10 was typically 40 to 50% narrower than HSE06's."], "on_the_method": {"known_error": "We have no test on crystals of molecules or on bands as narrow as its electrons' and holes', whose masses depend strongly on the functional, and whose real carriers often hop as small polarons."}}, "run_times": {"this_property": ["r²SCAN+rVV10 single point with band energies, 4 runs (67 atoms, 18 k-points): from 14 s (bands at 40 k-points) to 58 s (bands at 320 k-points) on 16 vCPUs, summing to 2.5 min.", "BoltzTraP2, band interpolation and Boltzmann transport (67 atoms, 5 bands, 50 irreducible k-points): 2 s on 4 vCPUs (AMD EPYC).", "Together these used 39 vCPU-minutes."]}}